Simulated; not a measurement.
{"formula": "C2H2F3KO4S", "space_group": "P2_1/c", "property": "electric field gradients and quadrupole couplings", "method": {"name": "r²SCAN+rVV10", "program": "dft", "known_error": "In our tests on 74 crystals, 83 quadrupole couplings of various elements lay typically 10% from the measured ones, and within 25% four times in five, though small ones can be far off."}, "notes": ["The gradients are for atoms at rest. Vzz is the tensor's principal value of largest size. A coupling is the size of eQVzz/h, for the isotope's tabulated quadrupole moment Q (Stone, IAEA, INDC(NDS)-0833, 2021). A site's number counts its element's sites in the structure's order.", "Our tests had no ²H. Where water or a CH₃, NH₃ or NH₄ group turns, a measured coupling is an average, and can be far smaller.", "The remaining notes are on the crystal's structure and ground state.", "The gap in r²SCAN+rVV10 is typically 20 to 30% too narrow, by our tests."], "caution": "Some of these results are doubtful; see the notes after them.", "values": {"sites": {"K": {"Vzz_1e21_V_per_m2": -1.41, "asymmetry": 0.73, "Vzz_axis": "towards a neighbouring O", "isotope": "39K", "quadrupole_coupling_size_MHz": 2.06, "highest_NQR_line_MHz": 1.12}, "H1": {"Vzz_1e21_V_per_m2": 2.5, "asymmetry": 0.1, "isotope": "2H", "quadrupole_coupling_size_MHz": 0.173, "highest_NQR_line_MHz": 0.134}, "H2": {"Vzz_1e21_V_per_m2": 2.68, "asymmetry": 0.08, "isotope": "2H", "quadrupole_coupling_size_MHz": 0.185, "highest_NQR_line_MHz": 0.142}, "C1": {"Vzz_1e21_V_per_m2": 4.47, "asymmetry": 0.51}, "C2": {"Vzz_1e21_V_per_m2": -4.36, "asymmetry": 0.07}, "O1": {"Vzz_1e21_V_per_m2": 12.9, "asymmetry": 0.23, "isotope": "17O", "quadrupole_coupling_size_MHz": 7.97, "highest_NQR_line_MHz": 2.37}, "O2": {"Vzz_1e21_V_per_m2": 12.9, "asymmetry": 0.18, "isotope": "17O", "quadrupole_coupling_size_MHz": 7.98, "highest_NQR_line_MHz": 2.38}, "O3": {"Vzz_1e21_V_per_m2": 12.6, "asymmetry": 0.2, "isotope": "17O", "quadrupole_coupling_size_MHz": 7.78, "highest_NQR_line_MHz": 2.32}, "O4": {"Vzz_1e21_V_per_m2": 17.7, "asymmetry": 0.93, "isotope": "17O", "quadrupole_coupling_size_MHz": 11.0, "highest_NQR_line_MHz": 2.94}, "S": {"Vzz_1e21_V_per_m2": 6.3, "asymmetry": 0.13, "isotope": "33S", "quadrupole_coupling_size_MHz": 10.6, "highest_NQR_line_MHz": 5.3}, "F1": {"Vzz_1e21_V_per_m2": 27.1, "asymmetry": 0.02}, "F2": {"Vzz_1e21_V_per_m2": 27.4, "asymmetry": 0.03}, "F3": {"Vzz_1e21_V_per_m2": 27.3, "asymmetry": 0.03}}}, "structure": {"cell": {"a": 11.562, "b": 6.97, "c": 8.917, "beta": 107.25}, "sites": [["K", "4e", 0.0681, 0.1679, 0.2109], ["H", "4e", 0.261, 0.6359, 0.466], ["H", "4e", 0.4049, 0.7477, 0.543], ["C", "4e", 0.3331, 0.6698, 0.5729], ["C", "4e", 0.3836, 0.0163, 0.1518], ["O", "4e", 0.076, 0.6851, 0.5931], ["O", "4e", 0.1444, 0.5273, 0.2478], ["O", "4e", 0.1418, 0.5411, 0.9724], ["O", "4e", 0.2909, 0.7191, 0.1809], ["S", "4e", 0.153, 0.6447, 0.117], ["F", "4e", 0.2993, 0.1191, 0.1949], ["F", "4e", 0.4225, 0.1262, 0.0532], ["F", "4e", 0.4763, -0.0107, 0.2823]], "relaxed_in": "r²SCAN+rVV10", "starting_structure": "a measured one from the Crystallography Open Database"}, "ground_state": {"method": "r²SCAN+rVV10", "program": "dft", "energy_above_hull_meV_per_atom": 221, "magnetic_order": "none"}, "notes_on_the_results": {"notes": ["Where the asymmetry is near 1, Vzz's sign and axis say little.", "The remaining notes are on the crystal's structure and ground state.", "Its volume ends 5% smaller than in the measured structure from which it began. The calculation leaves out thermal and zero-point expansion."]}, "run_times": {"this_property": ["r²SCAN+rVV10 single point with electric field gradients (52 atoms, 60 k-points): 28 s on 16 vCPUs (AMD EPYC)."]}}